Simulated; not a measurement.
{"formula": "Cu2AuZn3", "space_group": "Cmmm", "property": "relaxed structure and formation energy", "method": {"name": "r²SCAN", "program": "dft", "known_error": "On alloys and other crystals with few anions or none in our tests, it missed measured formation enthalpies by 0.05 eV per atom and volumes by 1.5% on average. Its competing phases and elements may have used any of our builds. Put on one zero, their energies agreed within 0.13 meV per atom in nine of ten, but about one magnetic run in fifty ended in another state."}, "notes": ["A learned potential took the relaxation's first steps, and DFT finished it. No distortion of lower symmetry was looked for, except any that an order of spins or orbitals brings, so the crystal may be unstable against one.", "The values with spin–orbit coupling rest on a further run, with no atom moved. All the others leave it out.", "The hull is built from a list of measured and predicted phases of these elements, in the same method. Most of those were relaxed by a learned potential and then loosely by DFT, which in a few left the potential's cell as it was.", "In our tests the cohesive energies of 22 transition metals missed by 0.4 eV per atom on average, and a compound carries its elements' errors in proportion.", "The states at the Fermi level are averaged over about 0.1 eV.", "A label such as Zn1 counts that element's sites, in the structure's order.", "The formation energy is relative to fcc Cu, fcc Au and hcp Zn.", "Our list of phases has no other structure of this formula, so none was compared."], "values": {"formation_energy_eV_per_atom": -0.139, "energy_above_hull_meV_per_atom": 12, "cohesive_energy_eV_per_atom": 2.74, "band_gap_eV": 0.0, "states_at_fermi_level_per_eV_per_atom": 0.25, "unenhanced_sommerfeld_coefficient_mJ_per_K2_per_mol_of_atoms": 0.6, "density_g_per_cm3": 10.6, "volume_Å3_per_atom": 13.58, "magnetic_order": "none", "formation_energy_with_spin_orbit_eV_per_atom": -0.146, "band_gap_with_spin_orbit_eV": 0.0, "states_at_fermi_level_with_spin_orbit_per_eV_per_atom": 0.25, "dimensions_of_bonding": 3, "is_polar": false, "nearest_neighbours_Å": {"Cu–Zn": 2.54, "Au–Zn": 2.64}, "neighbours": {"Cu": "8 Zn (2 at 2.54, 4 at 2.64 and 2 at 2.67 Å), 2 Cu at 2.70 Å and 2 Au at 2.80 Å [cuboctahedron]", "Au": "8 Zn (4 at 2.64 and 4 at 2.70 Å) and 4 Cu at 2.80 Å [cuboctahedron]", "Zn1": "4 Au at 2.64 Å, 4 Cu at 2.67 Å and 4 Zn at 2.83 Å [cuboctahedron]", "Zn2": "6 Cu (2 at 2.54 and 4 at 2.64 Å), 4 Zn (2 at 2.65 and 2 at 2.83 Å) and 2 Au at 2.70 Å [cuboctahedron]"}, "shortest_distances_of_other_pairs_Å": {"Au–Au": 3.55}, "lowest_mixture_of_other_formulas": [{"formula": "CuAuZn2", "space_group": "I-4m2", "share_of_atoms": 0.667, "formation_energy_eV_per_atom": -0.172, "structure_is_from": "Alexandria"}, {"formula": "Cu5Zn8", "space_group": "I-43m", "share_of_atoms": 0.228, "formation_energy_eV_per_atom": -0.126, "structure_is_from": "the Materials Project"}, {"formula": "Cu3Zn", "space_group": "Pm-3m", "share_of_atoms": 0.105, "formation_energy_eV_per_atom": -0.076, "structure_is_by_analogy": true}], "energy_above_that_mixture_meV_per_atom": 12}, "structure": {"cell": {"a": 3.918, "b": 11.731, "c": 3.545}, "sites": [["Cu", "4i", 0, 0.3294, 0], ["Au", "2a", 0, 0, 0], ["Zn", "2c", 0.5, 0, 0.5], ["Zn", "4j", 0, 0.1739, 0.5]], "relaxed_in": "r²SCAN", "before_relaxation": {"source": "a calculated one from the Alexandria database", "space_group": "Cmmm", "cell": {"a": 4.019, "b": 12.1, "c": 3.505}, "sites": [["Cu", "4i", 0, 0.3301, 0], ["Au", "2a", 0, 0, 0], ["Zn", "2c", 0.5, 0, 0.5], ["Zn", "4j", 0, 0.1742, 0.5]]}}, "notes_on_the_results": {"notes": ["The CuAuZn₂ in the mixture lies 15 meV per atom below a measured form, which is in space group Fm-3m (COD 1510118).", "The relaxed crystal is itself among the listed phases, one from Alexandria.", "No lower state came from starting with parallel spins."]}, "run_times": {"relaxation_and_ground_state": ["The learned potential PET-MAD, first guess at the structure, which DFT may not use (6 atoms): 10 s on 4 vCPUs (Intel Xeon).", "r²SCAN single point, 5 runs (6 atoms): from 8 s (378 k-points, light settings) to 19 s (1,080 k-points) on 4 vCPUs (AMD EPYC), summing to 62 s.", "r²SCAN relaxation (6 atoms, 448 k-points, 5 steps): 19 s on 4 vCPUs (AMD EPYC).", "r²SCAN relaxation (6 atoms, 1,080 k-points, 9 steps): 14 s on 16 vCPUs (AMD EPYC).", "r²SCAN single point with band energies (6 atoms, 576 k-points, bands at 415 k-points): 10 s on 16 vCPUs (AMD EPYC).", "r²SCAN single point with density of states (6 atoms, 256 k-points, 2,048-point k-mesh for the density of states): 19 s on 4 vCPUs (AMD EPYC).", "r²SCAN+SOC single point with density of states (6 atoms, 256 k-points, 2,048-point k-mesh for the density of states): 18 s on 16 vCPUs (AMD EPYC).", "Together these used 19 vCPU-minutes."]}}